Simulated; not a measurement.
{"formula": "Ru5PdAl6", "space_group": "Immm", "property": "plasma frequency and Fermi velocity", "method": {"name": "r²SCAN", "program": "The DFT code and BoltzTraP2 26.3.1", "known_error": "In our tests on 28 metals, its plasma frequencies missed the measured ones by 13% in the median and were mostly too high, most of all in the magnets Fe and FeSn, at 1.7 and 2.6 times the measured."}, "notes": ["BoltzTraP2 interpolated the bands from 4232 irreducible k-points. The sums over the Fermi surface are at 300 K, without spin–orbit coupling. The plasma frequency is Drude's, unscreened. All electrons are taken to have one mean free path λ, which isn't calculated. Correlations that make electrons heavier are left out."], "structure": {"cell": {"a": 4.225, "b": 5.99, "c": 12.655}, "sites": [["Ru", "2a", 0, 0, 0], ["Ru", "4i", 0, 0, 0.3392], ["Ru", "4j", 0.5, 0, 0.1682], ["Pd", "2d", 0.5, 0, 0.5], ["Al", "4h", 0, 0.2629, 0.5], ["Al", "8l", 0, 0.2434, 0.1706]], "relaxed_in": "r²SCAN", "starting_structure": "a calculated one from the Alexandria database"}, "values": {"plasma_frequency_eV": 4.96, "rms_fermi_velocity_1e5_m_per_s": 4.42, "resistivity_times_mean_free_path_1e-16_ohm_m2": 10.6, "lowest_plasma_frequency_eV": 4.32, "highest_plasma_frequency_eV": 5.39, "resistivity_times_mean_free_path_along_best_axis_1e-16_ohm_m2": 9.62, "resistivity_times_mean_free_path_along_worst_axis_1e-16_ohm_m2": 12.8}, "ground_state": {"method": "r²SCAN", "program": "dft", "energy_above_hull_meV_per_atom": 2, "magnetic_order": "none"}, "notes_on_the_results": {"notes": ["The plasma frequency is 5.39 eV along a, 5.12 along b and 4.32 along c, with a root mean square of 4.96. On their own k-mesh, these sums have 0.64 states per eV and atom at the Fermi level.", "The resistivity times λ is 9.62 × 10⁻¹⁶ Ω m² along b, 9.93 along a and 12.8 along c, with a harmonic mean of 10.6."]}, "run_times": {"this_property": ["r²SCAN single point with band energies, 13 runs (12 atoms, 320 k-points): from 9 s (bands at 93 k-points) to 24 s (bands at 1,058 k-points) on 16 vCPUs (AMD EPYC), summing to 3.8 min.", "BoltzTraP2, band interpolation and Boltzmann transport, 4 runs (12 atoms): from 8 s (8 bands, 93 irreducible k-points) to 21 s (8 bands, 1,513 irreducible k-points) on 4 vCPUs (Intel Xeon), summing to 46 s.", "BoltzTraP2, band interpolation and Boltzmann transport (12 atoms, 8 bands, 4,232 irreducible k-points): 54 s on 32 vCPUs (AMD EPYC).", "Together these used 93 vCPU-minutes."]}}